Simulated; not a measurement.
{"formula": "ScPO4", "space_group": "Cmcm", "property": "electric field gradients and quadrupole couplings", "method": {"name": "r²SCAN", "program": "dft", "known_error": "In our tests on 74 crystals, 83 quadrupole couplings of various elements lay typically 10% from the measured ones, and within 25% four times in five, though small ones can be far off."}, "notes": ["The gradients are for atoms at rest. Vzz is the tensor's principal value of largest size. A coupling is the size of eQVzz/h, for the isotope's tabulated quadrupole moment Q (Stone, IAEA, INDC(NDS)-0833, 2021). A site's number counts its element's sites in the structure's order.", "The remaining notes are on the crystal's structure and ground state.", "The gap in r²SCAN is typically 20 to 30% too narrow, by our tests."], "structure": {"cell": {"a": 5.293, "b": 8, "c": 6.678}, "sites": [["Sc", "4a", 0, 0, 0], ["P", "4c", 0, 0.3526, 0.25], ["O", "8f", 0, 0.2487, 0.0604], ["O", "8g", 0.241, 0.4661, 0.25]], "relaxed_in": "r²SCAN", "starting_structure": "a calculated one from the Open Quantum Materials Database"}, "values": {"sites": {"Sc": {"Vzz_1e21_V_per_m2": -6.0, "asymmetry": 0.5, "Vzz_axis": "towards a neighbouring O", "isotope": "45Sc", "quadrupole_coupling_size_MHz": 31.9, "highest_NQR_line_MHz": 6.66}, "P": {"Vzz_1e21_V_per_m2": -1.82, "asymmetry": 0.57}, "O1": {"Vzz_1e21_V_per_m2": 8.64, "asymmetry": 0.29, "isotope": "17O", "quadrupole_coupling_size_MHz": 5.35, "highest_NQR_line_MHz": 1.58}, "O2": {"Vzz_1e21_V_per_m2": 9.01, "asymmetry": 0.45, "isotope": "17O", "quadrupole_coupling_size_MHz": 5.58, "highest_NQR_line_MHz": 1.61}}}, "ground_state": {"method": "r²SCAN", "program": "dft", "energy_above_hull_meV_per_atom": 61, "magnetic_order": "none"}, "notes_on_the_results": {"notes": ["The remaining notes are on the crystal's structure and ground state.", "The crystal lies 61 meV per atom above another structure of this formula, a measured one (COD 9001949) in space group I4_1/amd."]}, "run_times": {"this_property": ["r²SCAN single point with electric field gradients (12 atoms, 320 k-points): 10 s on 4 vCPUs (AMD EPYC)."]}}